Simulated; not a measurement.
{"formula": "AgCuInGaTe4", "space_group": "I-4", "property": "point defect", "of": {"defect": "Sr on Ag's site"}, "method": {"name": "DD-RSH-CAM supercell at one k-point, with the atoms held where r²SCAN+rVV10 left them after a search in PBEsol, and corrected for its size", "program": "VASP 6.6.1, with our DFT code for the band gap and the permittivities, and pydefect 0.10.1 for the correction", "known_error": "Seventeen donors' levels were 0.19 eV from measured ones on average, but the six deeper than 0.1 eV were 0.4 off and the worst 1.7."}, "notes": ["Charges from +1 to −1 were calculated, in a supercell of 48 atoms whose images lie 11.6 Å apart. There, at one mean-value k-point, away from Γ, VASP relaxed ten defect structures with PBEsol, and then, with r²SCAN+rVV10, the best at each charge that the defect held. A relaxation stops, often at its first step in the second functional, once it is predicted to gain under 4 meV more in the first or 8 meV in the second, and that gain is counted. One that runs out of steps may have up to 50 meV left. The size correction (after Kumagai and Oba) uses a static permittivity of 12.8 to 13.4 by axis.", "VASP then ran DD-RSH-CAM on four of the defect's structures and on the perfect cell, with the atoms held. Those are the states that were stable in r²SCAN or might become so, and the hybrid hasn't tested any other charge. The valence-band top is the perfect cell's highest level, moved by r²SCAN's step from its k-point to the true top, and the gap of 1.4 eV is DD-RSH-CAM's by our DFT code. These values leave out spin–orbit coupling, which narrows the ground state's gap by 0.18 eV. DD-RSH-CAM's share of exact exchange falls from 100% at short range to 9% at long range, which is the inverse of the crystal's electronic permittivity, and is half way between at 0.4 Å. In our tests DD-RSH-CAM gives Cu₂O its measured gap, but makes those of CuCl, CuBr and CuI 0.5 to 0.8 eV too wide.", "Only the nearest neighbours are listed, so longer bonds may be left out.", "A shallow level's depth isn't the hybrid's own, since the model takes its mass and permittivity from the study in r²SCAN.", "The remaining notes are on the crystal's structure and ground state.", "r²SCAN+rVV10 puts Cu's and Ag's filled d levels too high, so such a compound's gap is typically 0.6 to 1.1 eV too narrow, and can close.", "With spin–orbit coupling a gap in r²SCAN+rVV10 is usually too narrow, so it needn't be nearer the real one than the gap without."], "values": {"host_band_gap_eV": 1.4, "stable_charges": [1, 0], "transition_levels": [{"charges": "+1/0", "above_valence_band_eV": 1.4, "below_conduction_band_eV": 0.0, "kind": "shallow donor"}]}, "structure": {"cell": {"a": 6.256, "c": 12.25}, "sites": [["Ag", "2a", 0, 0, 0], ["Cu", "2c", 0, 0.5, 0.25], ["In", "2d", 0, 0.5, 0.75], ["Ga", "2b", 0, 0, 0.5], ["Te", "8g", 0.2241, 0.2581, 0.3744]], "relaxed_in": "r²SCAN+rVV10", "starting_structure": "a calculated one from the Materials Project"}, "ground_state": {"method": "r²SCAN+rVV10", "program": "our DFT code", "energy_above_hull_meV_per_atom": 5, "magnetic_order": "none"}, "notes_on_the_results": {"notes": ["As the Fermi level rises through the gap, the defect's charge goes from +1 to 0. (+1/0) is shallow: no deeper state of its electron was found, and a hydrogen-like model with a calculated band mass of 0.094 free-electron masses binds it by under 0.01 eV. No negative state was found to be stable in the gap (though the crossing (+1/−1) lies only 0.03 eV inside the conduction band).", "Counting from the valence-band top, the study from r²SCAN+rVV10's energies, in HSE06's gap of 1.1 eV, has (+1/0) shallow, under 0.01 eV from the conduction-band bottom by a hydrogen-like model.", "At a charge of +1, it has 4 Te at 3.10 Å, where Ag had 4 Te at 2.76 Å."]}, "run_times": {"this_property": ["Our DFT code, r²SCAN DFPT permittivity and Born charges with their ground state (8 atoms, 144 k-points, further k-points of its own for the field's response): 2.1 min on 16 vCPUs (AMD EPYC).", "Our DFT code, RPA@r²SCAN dielectric matrix at one q-point with its ground state (8 atoms, 4 k-points, 1,000 empty bands, 150 eV screening cutoff): 26 s on 16 vCPUs (AMD EPYC).", "Our DFT code, DD-RSH-CAM single point (8 atoms, 75 k-points): 73 s on 16 vCPUs (AMD EPYC).", "Our DFT code, DD-RSH-CAM's screened stand-in single point with band energies (8 atoms, 75 k-points, bands at 1 k-point): 1.8 min on 16 vCPUs (AMD EPYC).", "Our DFT code, r²SCAN single point, 2 runs (8 atoms): 13 s (36 k-points) and 27 s (144 k-points) on 4 vCPUs (Intel Xeon Platinum 8488C).", "Our DFT code, r²SCAN single point with band energies, 3 runs (8 atoms): from 14 s (5×5×5 k-mesh, bands at 3 k-points) to 46 s (75 k-points, bands at 4 k-points) on 4 vCPUs, summing to 1.7 min.", "Our DFT code, HSE06 single point with band energies (8 atoms, 75 k-points, bands at 1 k-point): 69 s on 16 vCPUs (Intel Xeon).", "Our DFT code, r²SCAN DFPT Γ-point phonons, permittivity and Born charges with their ground state (8 atoms, 144 k-points, further k-points of its own for the field's response): 2.8 min on 16 vCPUs (Intel Xeon).", "pydefect, finite-size charge corrections, 12 runs: 2 to 3 s each on 4 vCPUs, summing to 32 s.", "Its runs, timed or not, include those on the perfect crystal, and the semilocal search for the defect's structures."]}}